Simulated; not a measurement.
{"title": "Cl* + H* → HCl(g), at neighbouring atoms of two dimers in one row (Si–Cl and Ge–H) on otherwise H-covered Si₀.₅Ge₀.₅(001)-2×1, strained to the lattice of Si (−2.0%)", "sort": "recombinative desorption", "process": "epitaxy on Si₀.₅Ge₀.₅ from the vapour, or its doping, pretreatment or contamination", "equation": "Cl* + H* → HCl(g)", "surface": "H-covered Si₀.₅Ge₀.₅(001)-2×1, strained to the lattice of Si (−2.0%): rows of dimers, eight to a cell. Each dangling bond bears H, except at the reacting site. The site is neighbouring atoms of two dimers in one row (Si and Ge), of which the first bears Cl and the second H. In the equation, * marks a group on the surface.", "series": [{"series": "recombinative desorption, as the crystal changes (reaction: Cl* + H* → HCl(g); face: (001)-2×1; cover of the other sites: H; strain: that of growth on Si; at neighbouring atoms of two dimers in one row (Si–Cl and Ge–H))", "what_changes": "the crystal", "here": "Si₀.₅Ge₀.₅"}, {"series": "recombinative desorption, as the site's atoms change (reaction: Cl* + H* → HCl(g); crystal: Si₀.₅Ge₀.₅; face: (001)-2×1; cover of the other sites: H; site: neighbouring atoms of two dimers in one row; strain: that of growth on Si)", "what_changes": "the site's atoms", "here": "at neighbouring atoms of two dimers in one row (Si–Cl and Ge–H)"}, {"series": "recombinative desorption, as the reaction changes (crystal: Si₀.₅Ge₀.₅; face: (001)-2×1; cover of the other sites: H; site: neighbouring atoms of two dimers in one row; site's atoms: Si and Ge; strain: that of growth on Si)", "what_changes": "the reaction", "here": "Cl* + H* → HCl(g), at neighbouring atoms of two dimers in one row (Si–Cl and Ge–H)"}, {"series": "recombinative desorption, as the site changes (reaction: Cl* + H* → HCl(g); crystal: Si₀.₅Ge₀.₅; face: (001)-2×1; cover of the other sites: H; site's atoms: Si and Ge; strain: that of growth on Si)", "what_changes": "the site", "here": "at neighbouring atoms of two dimers in one row (Si–Cl and Ge–H)"}, {"series": "recombinative desorption, as the cover of the other sites changes (reaction: Cl* + H* → HCl(g); crystal: Si₀.₅Ge₀.₅; face: (001)-2×1; strain: that of growth on Si; at neighbouring atoms of two dimers in one row (Si–Cl and Ge–H))", "what_changes": "the cover of the other sites", "here": "H"}], "method": {"slab": "The slab has 7 atomic layers, and was built, before its strain, at the weighted mean of the r²SCAN+rVV10 lattice constants of Si and Ge. Its atoms are in one fixed random arrangement, apart from the site's, and other arrangements would give other values. Its lowest two layers are held, as is the underside's ending of H. The top's reconstruction and cover were chosen, and weren't tested against others. For this record DFT relaxed all but the 64 held atoms of the slab's 160 (Ge₅₇Si₅₅H₄₇Cl), in a periodic cell of 15.37 by 15.37 Å at 90° (2.36 nm²) that is 25 Å high.", "dft": "Plane-wave PAW DFT in our DFT code, with a cutoff of 510 eV (around which the plane waves fade out), the single k-point (0.25, 0.25), Gaussian smearing of 0.02 eV and a dipole correction. Each gas is one molecule in a box, at the same cutoff. Structures were converged on r²SCAN+rVV10's own forces, to 0.03 eV/Å unless a doubt says otherwise, by our optimiser, in which a learned potential only chooses the next point. Each energy is then a single point with a search for lower electronic states, magnetic ones included. The values in HSE06-D3(BJ), rev-vdW-DF2 and RPBE are such single points on r²SCAN+rVV10's structures, and not those methods' own minima or saddles. RPBE has no dispersion term, so can put a state that dispersion binds, as it does a large adsorbed molecule, far too high.", "search": "Paths were searched with the potential PET-MAD (PET-MAD-S 1.6, learned from r²SCAN without spin), with D3(BJ) added. From 1 choice of reacting atoms it relaxed 283 poses with the bonds half made, tried to climb from 1 of them to saddles, and drove the bonds from 30 other starts, and found 31 paths, repeats included. 2 of the lowest paths were then tried in DFT. A path, or another reaction altogether, may exist.", "zero_point_terms": "They are harmonic, from the vibrations of 11 atoms at and around the reacting bonds, with all the others held. Each is for r²SCAN+rVV10's own states, and needn't suit a method whose value is between others."}, "known_errors": ["This sort of step missed our check against measurements. Against 6 measured barriers to the desorption of H₂ from Si, Ge and diamond, and of HCl and HBr from Ge, with zero-point terms added and the lowest of our mechanisms for each, r²SCAN+rVV10 was off by 0.33 eV on average (15% of their mean size), and too high in 4. On the same structures the error was 0.34 eV (15%) in HSE06-D3(BJ), 0.43 eV (19%) in rev-vdW-DF2, 0.49 eV (21%) in RPBE. Of 8 differences over 0.3 eV between those cases, r²SCAN+rVV10 had the right sign in 8, and was off by 0.63 eV (39%) on average. Most of the references rest on desorption peaks with an assumed prefactor, and are uncertain by about 15%. The largest misses, on diamond, are each for one mechanism. ", "In 94 random steps of this kind, a second search with two to four times the tries found a path more than 0.1 eV lower, or one with no barrier, in 6, where barriers averaged 1.0 eV. Six slower ones hadn't ended, and neither search can find a mechanism that wasn't among its routes.", "On our structures, mostly of non-metals, VASP's single points repeated 133 of r²SCAN+rVV10's barriers to 0.008 eV on average (1% of their mean size), and 159 reaction energies to 0.012 eV (1%). A finer k-mesh moved such values by under 0.01 eV on average (under 1%), and by 0.17 eV at most.", "Energies are electronic ones, extrapolated to no smearing, with no zero-point, thermal or entropy terms and no spin–orbit coupling. They hold for this slab and coverage, and the slab's size wasn't varied for this case."], "doubts": ["Some of these results are doubtful; see the notes after them."], "reacting_bonds": {"where_the_product's_search_began": "the two groups join and leave", "bonds_to_form": ["Cl160–H159"], "bonds_to_break": ["Ge15–H159"], "bonds_free_to_break_or_stay": ["Si11–Cl160"]}, "outcome": "No path for this step was found, so the barrier is unknown. One search ended thus: “The path has a hump, at which no saddle was found.” The product is the lowest that a separate search with the potential found, relaxed by DFT.", "values": [{"quantity": "barrier", "definition": "No path was found.", "eV": null}, {"quantity": "reaction energy", "definition": "The energy of the products apart less that of the surface before the step. It's negative where the step releases energy. The surface after is the lowest of 3 relaxed forms.", "eV": {"r²SCAN+rVV10": 2.93, "HSE06-D3(BJ)": 2.94, "rev-vdW-DF2": 2.78, "RPBE": 2.45}, "agreement": "The slab's 3 methods with dispersion agree on the sign, and span 0.16 eV, or 5% of r²SCAN+rVV10's value. RPBE, without dispersion, has the same sign as r²SCAN+rVV10.", "zero_point_term_to_add_eV": {"r²SCAN+rVV10": -0.07}}], "states": {"about": "All of these are r²SCAN+rVV10's, unless a key names another method. An atom's number is its place in the cell, and a bonded neighbour is any atom within about 1.3 times the sum of the covalent radii, which at a saddle can be a mere contact. Energies count from the surface before the step, with any arriving gas far away. Stiff vibrations are the harmonic ones above 1300 cm⁻¹, of the atoms around the reacting bonds alone. Bader's charges are left out where their basins were doubtful, and on a slab with covalent bonds between like atoms, where their signs can mislead. Löwdin's are on another scale, and are too positive by the electrons that their orbitals miss, as their mean shows. Atoms' moments are Hirshfeld's. A slab's gap and edges are those of the whole thin slab at its k-points, surface states and underside included, so they aren't the material's own. Those points omit Γ, so they can overstate even the slab's gap, and serve only to compare states. Where a molecule has no bound empty level, its LUMO is a state of its box. The dipole is the whole cell's, and is positive where its positive end is on top.", "in_order": [{"state": "the surface before the step", "is": "a minimum", "energy_eV": 0.0, "lengths_Å": {"Cl160–H159": 3.74, "Ge15–H159": 1.53, "Si11–Cl160": 2.08}, "stiff_vibrations_per_cm": [2064, 2069, 2079], "bonded_neighbours_Å": {"Si11": "Cl160 2.08, Si27 2.34, Ge23 2.37, Ge12 2.44", "Ge15": "H159 1.53, Si31 2.38, Si27 2.38, Ge16 2.48", "H159": "Ge15 1.53", "Cl160": "Si11 2.08"}, "loewdin_charges_e": {"Si11": 0.41, "Ge15": 0.05, "H159": -0.01, "Cl160": -0.24, "mean of all atoms": 0.03}, "gap_eV": {"r²SCAN+rVV10": 1.86, "HSE06-D3(BJ)": 2.29}, "band_edges_from_the_vacuum_eV": {"r²SCAN+rVV10": {"highest_filled": -5.14, "lowest_empty": -3.28}, "HSE06-D3(BJ)": {"highest_filled": -5.35, "lowest_empty": -3.06}}, "dipole_e_Å": 0.12}, {"state": "the surface after the step", "is": "a minimum", "stiff_vibrations_per_cm": [2060, 2064], "bonded_neighbours_Å": {"Si11": "Si27 2.32, Ge23 2.36, Ge12 2.43", "Ge15": "Si31 2.38, Si27 2.39, Ge16 2.49"}, "loewdin_charges_e": {"Si11": 0.07, "Ge15": -0.03, "mean of all atoms": 0.03}, "moments_muB": {"cell": 0.0, "Si11": 0.58, "Ge15": -0.53}, "gap_eV": {"r²SCAN+rVV10": 0.96, "HSE06-D3(BJ)": 1.32}, "band_edges_from_the_vacuum_eV": {"r²SCAN+rVV10": {"highest_filled": -5.04, "lowest_empty": -4.08}, "HSE06-D3(BJ)": {"highest_filled": -5.22, "lowest_empty": -3.9}}, "dipole_e_Å": 0.21}, {"state": "the leaving gas", "is": "a molecule of HCl", "lengths_Å": {"Cl160–H159": 1.28}, "stiff_vibrations_per_cm": [2975], "bonded_neighbours_Å": {"H159": "Cl160 1.28", "Cl160": "H159 1.28"}, "loewdin_charges_e": {"H159": 0.28, "Cl160": -0.19, "mean of all atoms": 0.05}, "homo_lumo_gap_eV": {"r²SCAN+rVV10": 7.77, "HSE06-D3(BJ)": 8.29}}]}, "structures": {"about": "Positions in Å of the reacting groups and the atoms that hold them, with the vacuum along +z. The slab is periodic in its plane, so two bonded atoms may be printed a cell apart. The minima and saddles are r²SCAN+rVV10's.", "the surface before the step": "Si11 8.41 7.75 15.29; Ge12 10.85 7.72 15.36; Ge15 8.41 11.54 15.31; Ge16 10.89 11.55 15.30; Ge23 7.80 5.78 14.12; Si27 7.84 9.62 14.02; Si31 7.84 13.45 14.02; H159 7.82 11.54 16.73; Cl160 7.60 7.84 17.21", "the surface after the step": "Si11 8.41 7.73 15.30; Ge12 10.84 7.71 15.36; Ge15 8.41 11.54 15.32; Ge16 10.90 11.56 15.30; Ge23 7.79 5.78 14.13; Si27 7.82 9.60 14.06; Si31 7.83 13.45 14.02"}, "notes_on_the_results": {"doubts": ["A further relaxation, which began with an unpaired electron on each lone dangling bond, lowered the surface after the step by 0.04 eV in r²SCAN+rVV10, and the values use that form. The way to it wasn't calculated, and any other state with two such bonds may be too high by about as much."]}, "run_times": ["relaxations with the learned potential PET-MAD and D3(BJ) (160 atoms): 30 s on 8 vCPUs (Intel Xeon).", "search for the step's paths with the learned potential PET-MAD and D3(BJ), 2 runs (160 atoms): 1,760 to 2,108 s each on 16 vCPUs (AMD EPYC).", "r²SCAN+rVV10 relaxation in our DFT code, with the learned potential PET-MAD choosing the steps, 6 runs (158 to 160 atoms): 71 to 1,093 s each on 16 vCPUs (AMD EPYC, Intel Xeon).", "r²SCAN+rVV10 single point in our DFT code, with a search for lower electronic states, 6 runs (158 to 160 atoms): 198 to 649 s each on 16 vCPUs (AMD EPYC, Intel Xeon).", "r²SCAN+rVV10 search for saddles and their ends in our DFT code, with the learned potential PET-MAD choosing the steps, 2 runs (160 atoms): 14,153 to 16,294 s each on 16 vCPUs (AMD EPYC).", "search for the lowest product with the learned potential PET-MAD and D3(BJ) (160 atoms): 118 s on 16 vCPUs (AMD EPYC).", "r²SCAN+rVV10 relaxation of a molecule in our DFT code, with the learned potential PET-MAD choosing the steps (2 atoms): 17 s on 8 vCPUs (AMD EPYC).", "r²SCAN+rVV10 single point of a molecule in our DFT code, with a search for lower electronic states (2 atoms): 15 s on 8 vCPUs (AMD EPYC).", "rev-vdW-DF2 single point of a molecule in our DFT code, with a search for lower electronic states (2 atoms): 9 s on 8 vCPUs (AMD EPYC).", "RPBE single point of a molecule in our DFT code, with a search for lower electronic states (2 atoms): 4 s on 8 vCPUs (AMD EPYC).", "HSE06-D3(BJ) single point of a molecule in our DFT code, with a search for lower electronic states (2 atoms): 9 s on 8 vCPUs (AMD EPYC).", "rev-vdW-DF2 single point in our DFT code, with a search for lower electronic states, 2 runs (158 to 160 atoms): 89 to 196 s each on 16 vCPUs (AMD EPYC).", "RPBE single point in our DFT code, with a search for lower electronic states, 2 runs (158 to 160 atoms): 92 to 175 s each on 16 vCPUs (AMD EPYC).", "HSE06-D3(BJ) single point in our DFT code, with a search for lower electronic states (160 atoms): 26 s on one H200.", "HSE06-D3(BJ) single point in our DFT code, with a search for lower electronic states (158 atoms): 1,335 s on 32 vCPUs (Intel Xeon).", "r²SCAN+rVV10 force constants by finite differences in our DFT code, 2 runs (158 to 160 atoms): 945 to 4,078 s each on 16 vCPUs (AMD EPYC).", "r²SCAN+rVV10 force constants by finite differences in our DFT code (2 atoms): 19 s on 8 vCPUs (AMD EPYC)."]}